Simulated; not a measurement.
{"formula": "Mg4Pd3Ga", "space_group": "P4/mmm", "property": "relaxed structure and formation energy", "method": {"name": "r²SCAN", "program": "dft", "known_error": "On alloys and other crystals with few anions or none in our tests, it missed measured formation enthalpies by 0.05 eV per atom and volumes by 1.5% on average. Its competing phases and elements may have used any of our builds. Put on one zero, their energies agreed within 0.13 meV per atom in nine of ten, but about one magnetic run in fifty ended in another state."}, "notes": ["A learned potential took the relaxation's first steps, and DFT finished it. No distortion of lower symmetry was looked for, except any that an order of spins or orbitals brings, so the crystal may be unstable against one.", "The hull is built from a list of measured and predicted phases of these elements, in the same method. Most of those were relaxed by a learned potential and then loosely by DFT, which in a few left the potential's cell as it was.", "In our tests the cohesive energies of 22 transition metals missed by 0.4 eV per atom on average, and a compound carries its elements' errors in proportion.", "The states at the Fermi level are averaged over about 0.1 eV.", "A label such as Mg1 counts that element's sites, in the structure's order.", "The formation energy is relative to hcp Mg, fcc Pd (ferromagnetic in r²SCAN, unlike the real metal; the moments lower that metal by about 10 meV per Pd atom) and α-Ga.", "Our list of phases has no other structure of this formula, so none was compared."], "structure": {"cell": {"a": 3.195, "c": 12.773}, "sites": [["Mg", "2g", 0, 0, 0.1212], ["Mg", "2g", 0, 0, 0.3621], ["Pd", "1c", 0.5, 0.5, 0], ["Pd", "2h", 0.5, 0.5, 0.2443], ["Ga", "1d", 0.5, 0.5, 0.5]], "relaxed_in": "r²SCAN", "before_relaxation": {"source": "a calculated one from the Alexandria database", "space_group": "P4/mmm", "cell": {"a": 3.254, "c": 12.632}, "sites": [["Mg", "2g", 0, 0, 0.1215], ["Mg", "2g", 0, 0, 0.3639], ["Pd", "1c", 0.5, 0.5, 0], ["Pd", "2h", 0.5, 0.5, 0.2468], ["Ga", "1d", 0.5, 0.5, 0.5]]}}, "values": {"formation_energy_eV_per_atom": -0.587, "energy_above_hull_meV_per_atom": 44, "cohesive_energy_eV_per_atom": 3.34, "band_gap_eV": 0.0, "states_at_fermi_level_per_eV_per_atom": 0.31, "unenhanced_sommerfeld_coefficient_mJ_per_K2_per_mol_of_atoms": 0.74, "density_g_per_cm3": 6.19, "volume_Å3_per_atom": 16.3, "magnetic_order": "none", "dimensions_of_bonding": 3, "is_polar": false, "nearest_neighbours_Å": {"Mg–Pd": 2.71, "Mg–Ga": 2.86}, "neighbours": {"Mg1": "8 Pd (4 at 2.74 and 4 at 2.75 Å) and 6 Mg (1 at 3.08, 1 at 3.10 and 4 at 3.20 Å)", "Mg2": "4 Pd at 2.71 Å, 4 Ga at 2.86 Å and 5 Mg (1 at 3.08 and 4 at 3.20 Å)", "Pd1": "8 Mg at 2.74 Å and 6 Pd (2 at 3.12 and 4 at 3.20 Å)", "Pd2": "8 Mg (4 at 2.71 and 4 at 2.75 Å), 5 Pd (1 at 3.12 and 4 at 3.20 Å) and 1 Ga at 3.27 Å", "Ga": "8 Mg at 2.86 Å, 4 Ga at 3.20 Å and 2 Pd at 3.27 Å"}, "lowest_mixture_of_other_formulas": [{"formula": "Mg3Pd2Ga", "space_group": "Fd-3m", "share_of_atoms": 0.75, "formation_energy_eV_per_atom": -0.602, "structure_is_by_analogy": true}, {"formula": "MgPd", "space_group": "Pm-3m", "share_of_atoms": 0.25, "formation_energy_eV_per_atom": -0.717, "structure_is_from": "the Materials Project"}], "energy_above_that_mixture_meV_per_atom": 44}, "notes_on_the_results": {"notes": ["The relaxed crystal is itself among the listed phases, one from Alexandria.", "No lower state came from starting with parallel spins."]}, "run_times": {"relaxation_and_ground_state": ["The learned potential PET-MAD, first guess at the structure, which DFT may not use (8 atoms): 18 s on 4 vCPUs (AMD EPYC).", "r²SCAN single point, 5 runs (8 atoms): from 5 s (256 k-points, light settings) to 13 s (676 k-points) on 4 vCPUs (AMD EPYC), summing to 52 s.", "r²SCAN relaxation (8 atoms, 256 k-points, 5 steps): 16 s on 4 vCPUs (AMD EPYC).", "r²SCAN relaxation (8 atoms, 676 k-points, 4 steps): 12 s on 16 vCPUs (AMD EPYC).", "r²SCAN single point with band energies (8 atoms, 324 k-points, bands at 198 k-points): 6 s on 16 vCPUs (AMD EPYC).", "Together these used 11 vCPU-minutes."]}}